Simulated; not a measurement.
{"formula": "C3H6NNaO4", "space_group": "P2_1/c", "property": "electric field gradients and quadrupole couplings", "method": {"name": "r²SCAN+rVV10", "program": "dft", "known_error": "In our tests on 74 crystals, 83 quadrupole couplings of various elements lay typically 10% from the measured ones, and within 25% four times in five, though small ones can be far off."}, "notes": ["The gradients are for atoms at rest. Vzz is the tensor's principal value of largest size. A coupling is the size of eQVzz/h, for the isotope's tabulated quadrupole moment Q (Stone, IAEA, INDC(NDS)-0833, 2021). A site's number counts its element's sites in the structure's order.", "Our tests had no ²H, and no ¹⁴N in a molecule. Where water or a CH₃, NH₃ or NH₄ group turns, a measured coupling is an average, and can be far smaller.", "The remaining notes are on the crystal's structure and ground state.", "The gap in r²SCAN+rVV10 is typically 20 to 30% too narrow, by our tests."], "caution": "Some of these results are doubtful; see the notes after them.", "values": {"sites": {"Na": {"Vzz_1e21_V_per_m2": -0.61, "asymmetry": 0.46, "Vzz_axis": "towards a neighbouring O", "isotope": "23Na", "quadrupole_coupling_size_MHz": 1.53, "highest_NQR_line_MHz": 0.789}, "C1": {"Vzz_1e21_V_per_m2": 3.81, "asymmetry": 0.26}, "C2": {"Vzz_1e21_V_per_m2": 2.23, "asymmetry": 0.18}, "C3": {"Vzz_1e21_V_per_m2": 1.0, "asymmetry": 0.53}, "O1": {"Vzz_1e21_V_per_m2": -12.6, "asymmetry": 0.89, "isotope": "17O", "quadrupole_coupling_size_MHz": 7.8, "highest_NQR_line_MHz": 2.1}, "O2": {"Vzz_1e21_V_per_m2": -12.2, "asymmetry": 0.68, "isotope": "17O", "quadrupole_coupling_size_MHz": 7.53, "highest_NQR_line_MHz": 2.1}, "O3": {"Vzz_1e21_V_per_m2": -12.8, "asymmetry": 0.51, "isotope": "17O", "quadrupole_coupling_size_MHz": 7.93, "highest_NQR_line_MHz": 2.27}, "O4": {"Vzz_1e21_V_per_m2": 19.2, "asymmetry": 0.6, "isotope": "17O", "quadrupole_coupling_size_MHz": 11.9, "highest_NQR_line_MHz": 3.36}, "N": {"Vzz_1e21_V_per_m2": -11.9, "asymmetry": 0.46, "isotope": "14N", "quadrupole_coupling_size_MHz": 5.9, "highest_NQR_line_MHz": 5.1}, "H1": {"Vzz_1e21_V_per_m2": 3.35, "asymmetry": 0.1, "isotope": "2H", "quadrupole_coupling_size_MHz": 0.231, "highest_NQR_line_MHz": 0.179}, "H2": {"Vzz_1e21_V_per_m2": 3.25, "asymmetry": 0.13, "isotope": "2H", "quadrupole_coupling_size_MHz": 0.225, "highest_NQR_line_MHz": 0.176}, "H3": {"Vzz_1e21_V_per_m2": 2.99, "asymmetry": 0.2, "isotope": "2H", "quadrupole_coupling_size_MHz": 0.207, "highest_NQR_line_MHz": 0.166}, "H4": {"Vzz_1e21_V_per_m2": 2.75, "asymmetry": 0.02, "isotope": "2H", "quadrupole_coupling_size_MHz": 0.19, "highest_NQR_line_MHz": 0.143}, "H5": {"Vzz_1e21_V_per_m2": 2.73, "asymmetry": 0.03, "isotope": "2H", "quadrupole_coupling_size_MHz": 0.189, "highest_NQR_line_MHz": 0.143}, "H6": {"Vzz_1e21_V_per_m2": 2.8, "asymmetry": 0.02, "isotope": "2H", "quadrupole_coupling_size_MHz": 0.193, "highest_NQR_line_MHz": 0.146}}}, "structure": {"cell": {"a": 13.457, "b": 6.081, "c": 6.346, "beta": 102.06}, "sites": [["Na", "4e", 0.1235, 0.1105, 0.1111], ["C", "4e", 0.2123, 0.6225, 0.0331], ["C", "4e", 0.3048, 0.7355, 0.5451], ["C", "4e", 0.4065, 0.6612, 0.0649], ["O", "4e", 0.0313, 0.0914, 0.7542], ["O", "4e", 0.1312, 0.7131, 0.0601], ["O", "4e", 0.2201, 0.0789, 0.4927], ["O", "4e", 0.3635, 0.1106, 0.0369], ["N", "4e", 0.2832, 0.5299, 0.5325], ["H", "4e", 0.0285, 0.6364, 0.8544], ["H", "4e", 0.0642, -0.0258, 0.6863], ["H", "4e", 0.3272, 0.2532, 0.0209], ["H", "4e", 0.4075, 0.5564, 0.9255], ["H", "4e", 0.4226, 0.5553, 0.2073], ["H", "4e", 0.4663, 0.7163, 0.5774]], "relaxed_in": "r²SCAN+rVV10", "starting_structure": "a measured one from the Crystallography Open Database"}, "ground_state": {"method": "r²SCAN+rVV10", "program": "dft", "energy_above_hull_meV_per_atom": 217, "magnetic_order": "none"}, "notes_on_the_results": {"notes": ["Where the asymmetry is near 1, Vzz's sign and axis say little.", "The remaining notes are on the crystal's structure and ground state.", "Its volume ends 7% smaller than in the measured structure from which it began. The calculation leaves out thermal and zero-point expansion."]}, "run_times": {"this_property": ["r²SCAN+rVV10 single point with electric field gradients (60 atoms, 72 k-points): 18 s on 16 vCPUs (AMD EPYC)."]}}